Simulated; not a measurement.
{"step": "CCHCHCHC* → CCHCHCC* + H*", "face": "Cu(111)", "about": "Part of a network of reactions for the thermal atomic layer deposition of Cu on itself. The slab was cut from the crystal at rev-vdW-DF2's lattice (a = 3.608 Å), and is 6.2 Å thick, with its lowest 50% of atoms held. In rev-vdW-DF2's tests of this slab with Cl, CO and an adatom, a finer k-mesh than the energies' moved an energy of adsorption by up to 0.02 eV (1.4%), a wider cell (where the site was the same) by 0.03 eV (2.2%), and more held layers by 0.04 eV (3.0%), where the percentages are of those energies' mean size.", "method": "Plane-wave PAW DFT in our DFT code. rev-vdW-DF2 made the structures and vibrations, from starts that learned potentials proposed, and r²SCAN+rVV10, optB88-vdW and RPBE are single points on those structures. optB88-vdW is close kin to rev-vdW-DF2, so their agreement shows little, and RPBE has no dispersion, so it binds large fragments too weakly. A star marks what is adsorbed. Each fragment is alone in its cell on a clean face, where a film that grows is crowded and rough. Energies are electronic, with no zero-point energy unless they say so. The slab is Cu64, with its lowest 32 atoms held, in a cell of 0.90 nm² by 25 Å, with a dipole correction. Its k-mesh is 2×2 shifted for structures and 4×4 shifted for energies, which are extrapolated from a Gaussian smearing of 0.2 eV. Each energy had a search for lower electronic states. rev-vdW-DF2's also tested for a magnet, and the other methods have spin only where it found one. Wavenumbers are with the slab held still, so by the reduced mass the stretch of a bond to one of its atoms is too low, by up to about half where that atom is much the lighter. Reactants and products are each at their lowest found, and apart, from runs that aren't among those timed here. Atoms count as bonded within 1.22 times the sum of their covalent radii plus 0.1 Å, and hollows of different stacking aren't told apart.", "search": "The learned potential PET-MAD began 18 scans and 40 guesses with the bonds half made, and refined the lowest, which it also tried at 24 other places. Another learned potential climbed from 32 copies of the lowest tops. DFT tried 3 of the lowest paths, and a lower one may exist. Moves between sites and conformers are taken to be faster than the step. One calculator jumped between all these structures, which is the likely cause of any warning on its trajectory's energy.", "known_errors": ["Against 15 barriers of small molecules on Ru, Rh, Ir and NiAl, derived from measurements (three are those of functionals that match molecular beams, one of them RPBE), the mean absolute error was 0.41 eV (46% of the mean size) in rev-vdW-DF2, 0.50 (55%) in r²SCAN+rVV10, 0.35 (39%) in optB88-vdW and 0.16 (18%) in RPBE. On average rev-vdW-DF2 put the 7 from the gas 0.56 eV (77%) too low, the 5 splittings on the surface 0.29 eV (31%) too low and the 3 recombinations 0.28 eV (22%) too high. In rev-vdW-DF2, 29 differences between them of over 0.2 eV (0.87 on average) were 58% off, and 86% had the right sign. So rev-vdW-DF2 missed our pass mark (0.2 eV and 25%, with differences under 50% off and 85% right in sign). RPBE met it. Trends between faces are barely tested. No measured case had a halogen, a precursor or a large ligand, or was on Mo or a silicide.", "A random 162 steps were searched again on PET-MAD alone, about three times as hard and from another seed. In rev-vdW-DF2 its top was over 0.1 eV lower (about 14% of a typical barrier) in 24, and that much higher in 11. Only 10 of the lower ones were converged saddles that lead to the products, and those were at most 0.5 eV lower.", "As a test of the program alone, VASP made r²SCAN+rVV10 single points on the same structures for 1099 steps of smaller fragments without spin. Its barriers differed from our DFT code's by a mean 0.004 eV (0.6% of their mean size), and by at most 0.03."], "outcome": "The top is a saddle that was converged on DFT's forces, with a negative curvature along its mode. DFT relaxations from its two sides gave the structures before and after it. Those could stop at 0.05 eV/Å, so either may be a shelf and no true minimum.", "top_above_the_reactants_eV": {"rev-vdW-DF2": 1.77, "r²SCAN+rVV10": 1.7, "optB88-vdW": 1.84, "RPBE": 1.92, "range": "0.22 eV, 12% of their mean size (0.14 eV without RPBE)"}, "reaction_energy_eV": {"rev-vdW-DF2": 0.62, "r²SCAN+rVV10": 0.46, "optB88-vdW": 0.63, "RPBE": 0.72, "range": "0.26 eV, 43% of their mean size (0.17 eV without RPBE)", "signs": "agree"}, "rates": {"about": "By transition-state theory, at kT/h over the highest in free energy of the top and the two sides, with no tunnelling, diffusion or count of equivalent paths. Where two fragments meet, a constant is per site, and is to be multiplied by both coverages. The adsorbate's atoms vibrate harmonically on a rigid slab, with imaginary modes and those under 50 cm⁻¹ raised to that, which understates the entropy of what is loosely bound.", "°C": [200, 300, 400], "forward": {"rev-vdW-DF2_zero_point_change_to_the_top_eV": -0.22, "rev-vdW-DF2_prefactor_over_the_top_at_300_°C_per_s": "1.4e+13", "log10_rate_constant_per_s": {"rev-vdW-DF2": [-3.5, -0.5, 1.6], "r²SCAN+rVV10": [-2.7, 0.1, 2.2], "optB88-vdW": [-4.3, -1.1, 1.1], "RPBE": [-5.1, -1.8, 0.5], "range": [2.4, 1.9, 1.7], "range_without_RPBE": [1.6, 1.2, 1.1]}}, "backward": {"rev-vdW-DF2_zero_point_change_to_the_top_eV": -0.06, "rev-vdW-DF2_prefactor_over_the_top_at_300_°C_per_s": "9.0e+12", "log10_rate_constant_per_s": {"rev-vdW-DF2": [1.3, 3.4, 4.8], "r²SCAN+rVV10": [0.4, 2.6, 4.2], "optB88-vdW": [0.6, 2.8, 4.4], "RPBE": [0.7, 2.9, 4.5], "range": [0.9, 0.8, 0.6], "range_without_RPBE": [0.9, 0.8, 0.6]}}}, "in_rev-vdW-DF2": {"apart": {"CCHCHCHC*": "C to 3 Cu (×2)", "CCHCHCC*": "C to 3 Cu (×2); C to 1 Cu", "H*": "H to 3 Cu"}, "along_the_path": {"before": {"eV_against_the_top_on_the_structures_mesh": -0.36, "parting_C6–H7_Å": 1.11, "bonded": "C to 3 Cu (×2)"}, "top": {"eV_against_the_top_on_the_structures_mesh": 0.0, "parting_C6–H7_Å": 1.47, "bonded": "C to 3 Cu (×2); C to 1 Cu; H to 2 Cu"}, "after": {"eV_against_the_top_on_the_structures_mesh": -0.91, "parting_C6–H7_Å": 2.79, "bonded": "C to 3 Cu (×2); C to 1 Cu; H to 3 Cu"}}, "at_the_top": {"bonds_to_the_slab_Å": {"C1–Cu(s)": [1.91, 1.96, 1.97], "C6–Cu(s)": [2.34], "H7–Cu(s)": [1.77, 1.84], "C8–Cu(s)": [1.88, 2.09, 2.13]}, "own_bonds_Å": {"C1–C2": 1.41, "C2–H3": 1.1, "C2–C4": 1.39, "C4–H5": 1.09, "C4–C6": 1.42, "C6–C8": 1.32}, "bader_charge_e": -1.12, "bader_charges_e": {"C1": -0.53, "C2": 0.01, "H3": 0.05, "C4": 0.02, "H5": 0.06, "C6": -0.24, "H7": -0.07, "C8": -0.41}, "work_function_eV": {"clean": 5.02, "with_it": 4.57}, "d_band_centre_of_the_bonded_atoms_when_clean_eV": -2.44, "largest_move_of_a_slab_atom_Å": 0.17, "wavenumbers_cm-1": "964i 112 201 209 247 293 338 341 397 462 511 649 709 808 859 970 1072 1112 1153 1347 1371 1620 3019 3076", "structure_Å": "C1 0.00 0.00 1.30; C2 -0.03 0.50 2.61; H3 0.39 -0.12 3.42; C4 -0.51 1.76 2.94; H5 -0.40 2.16 3.95; C6 -1.12 2.59 1.96; H7 -2.05 1.67 1.28; C8 -1.21 3.78 1.41; Cu(s) 1.31 0.72 0.04; Cu(s) 0.00 -1.54 0.16; Cu(s) -1.32 0.68 0.01; Cu(s) 0.08 2.96 -0.01; Cu(s) -2.63 2.93 0.07; Cu(s) -1.28 5.17 0.14"}}, "run_times": ["a search for a fragment's poses with the learned potential PET-MAD (72 atoms): 596 s on 16 vCPUs (Intel Xeon).", "a search for a step's saddles with the learned potential PET-MAD (72 atoms): 1,208 s on 16 vCPUs (AMD EPYC).", "rev-vdW-DF2 search for a saddle and its ends in our DFT code, with the learned potential PET-MAD choosing the steps (72 atoms): 638 s on 16 vCPUs (AMD EPYC).", "rev-vdW-DF2 relaxation of a slab in our DFT code (64 atoms): 33 s on 16 vCPUs (AMD EPYC).", "rev-vdW-DF2 single point on a slab in our DFT code, with a search for lower electronic states, 3 runs (64 to 72 atoms): 22 to 714 s each on 16 vCPUs (AMD EPYC, Intel Xeon).", "r²SCAN+rVV10 single point on a slab in our DFT code, with a search for lower electronic states, 2 runs (64 to 72 atoms): 210 to 238 s each on 16 vCPUs (AMD EPYC).", "optB88-vdW single point on a slab in our DFT code, with a search for lower electronic states, 2 runs (64 to 72 atoms): 73 to 111 s each on 16 vCPUs (AMD EPYC, Intel Xeon).", "RPBE single point on a slab in our DFT code, with a search for lower electronic states, 2 runs (64 to 72 atoms): 50 to 71 s each on 16 vCPUs (AMD EPYC).", "searches for saddles and their ends with a learned potential, and not DFT (72 atoms): 22 s on one shared H100.", "rev-vdW-DF2 force constants of an adsorbate by finite differences in our DFT code, 2 runs (72 atoms): 1,056 to 1,200 s each on 16 vCPUs (Intel Xeon)."]}